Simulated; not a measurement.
{"formula": "Y5PtIn2", "space_group": "Pbam", "property": "electric field gradients and quadrupole couplings", "method": {"name": "r²SCAN", "program": "dft", "known_error": "These runs use's own PAW data, which differ from the ground state's."}, "notes": ["The gradients are for atoms at rest. Vzz is the tensor's principal value of largest size. A coupling is the size of eQVzz/h, for the isotope's tabulated quadrupole moment Q (Stone, IAEA, INDC(NDS)-0833, 2021). A site's number counts its element's sites in the structure's order.", "Spin–orbit coupling is left out, which can move the gradients at and beside Pt and In. In our tests it moved some heavy elements' by next to nothing, and Bi's in Bi₂Se₃ by over half.", "We haven't compared a gradient at Pt with measurement, so the known error doesn't cover it."], "caution": "Some of these results are doubtful; see the notes after them.", "values": {"sites": {"Y1": {"Vzz_1e21_V_per_m2": 7.23, "asymmetry": 0.7}, "Y2": {"Vzz_1e21_V_per_m2": -3.67, "asymmetry": 0.1}, "Y3": {"Vzz_1e21_V_per_m2": 4.95, "asymmetry": 0.02}, "Pt": {"Vzz_1e21_V_per_m2": -19.3, "asymmetry": 0.48, "Vzz_axis": "at 83° to its shortest bond (to Y)"}, "In": {"Vzz_1e21_V_per_m2": 12.4, "asymmetry": 0.02, "isotope": "115In", "quadrupole_coupling_size_MHz": 231, "highest_NQR_line_MHz": 38.5}}}, "structure": {"cell": {"a": 7.376, "b": 12.563, "c": 4.762}, "sites": [["Y", "2a", 0, 0, 0], ["Y", "4g", 0.1353, 0.2899, 0], ["Y", "4h", 0.1812, 0.5784, 0.5], ["Pt", "2c", 0, 0.5, 0], ["In", "4h", 0.0877, 0.8349, 0.5]], "relaxed_in": "r²SCAN", "starting_structure": "a calculated one from the Alexandria database"}, "ground_state": {"method": "r²SCAN", "program": "dft", "energy_above_hull_meV_per_atom": 38, "magnetic_order": "none"}, "notes_on_the_results": {"notes": ["By Löwdin's projections in the DFT code, Pt's d orbitals hold 8.97 electrons, and dxy + dx²−y² − (dxz + dyz)/2 − dz² is −0.04, with z along the axis of Vzz. These counts move charge from anions to cations, so they compare only between sites with like neighbours, and to about 0.03 electron. A positive imbalance makes Vzz more positive, but uneven p orbitals, which aren't counted, often outweigh it.", "The gradient at Pt is what is left of large parts that cancel.", "At Y1, Y2, Y3 and In, a coarser mesh of k-points may change the gradient by up to a quarter, or by 0.04 × 10²¹ V/m² where it is small."]}, "run_times": {"this_property": ["r²SCAN single point with electric field gradients (16 atoms, 440 k-points): 91 s on 4 vCPUs (Intel Xeon).", "r²SCAN single point with electric field gradients on a coarser k-mesh as a check (16 atoms, 210 k-points): 2.1 min on 4 vCPUs (Intel Xeon).", "r²SCAN single point (16 atoms, 210 k-points): 12 s on 16 vCPUs (AMD EPYC).", "Together these used 18 vCPU-minutes."]}}